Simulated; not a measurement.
{"formula": "RuSb2", "space_group": "Pnnm", "property": "point defect", "of": {"defect": "interstitial H"}, "method": {"name": "HSE06 supercell at one k-point, with the atoms held where r²SCAN left them after a search in PBEsol, and corrected for its size", "program": "VASP 6.6.1, with our DFT code for the band gap and the permittivities, and pydefect 0.10.1 for the correction", "known_error": "Hydrogen's levels were 0.09 eV from measured ones on average in eight semiconductors."}, "notes": ["Charges from +1 to −1 were calculated, in a supercell of 48 atoms whose images lie 11.1 Å apart. There, at one mean-value k-point, away from Γ, VASP relaxed 14 defect structures with PBEsol, and then, with r²SCAN, the best at each charge that the defect held. A relaxation stops, often at its first step in the second functional, once it is predicted to gain under 4 meV more in the first or 8 meV in the second, and that gain is counted. One that runs out of steps may have up to 50 meV left. The size correction (after Kumagai and Oba) uses a static permittivity of 31 to 36 by axis.", "Only the nearest neighbours are listed, so longer bonds may be left out."], "caution": "Some of these results are doubtful; see the notes after them.", "structure": {"cell": {"a": 5.979, "b": 6.714, "c": 3.214}, "sites": [["Ru", "2a", 0, 0, 0], ["Sb", "4g", 0.1825, 0.3588, 0]], "relaxed_in": "r²SCAN", "starting_structure": "a measured one from the Crystallography Open Database"}, "values": {"host_band_gap_eV": 0.49, "stable_charges": [1, 0], "further_charges_may_be_stable": true, "transition_levels": [{"charges": "+1/0", "above_valence_band_eV": null, "below_conduction_band_eV": null}]}, "ground_state": {"method": "r²SCAN", "program": "our DFT code", "energy_above_hull_meV_per_atom": 0, "magnetic_order": "none"}, "notes_on_the_results": {"notes": ["VASP then ran HSE06 on three of the defect's structures and on the perfect cell, with the atoms held. Those are the states that were stable in r²SCAN or might become so, and the hybrid hasn't tested any other charge. The valence-band top is the perfect cell's highest level, moved by r²SCAN's step from its k-point to the true top, and the gap of 0.5 eV is HSE06's by our DFT code. These values leave out spin–orbit coupling, which widens the ground state's gap by 0.03 eV.", "As the Fermi level rises through the gap, the defect's charge goes from +1 to 0. (+1/0) isn't settled: at a charge of 0, not every starting structure settled in the search for a distortion that traps its electron. It isn't known whether the defect can turn negative.", "Counting from the valence-band top, the study from r²SCAN's energies, in the same gap, has (+1/0) not settled.", "At a charge of +1, it has 2 Ru at 1.79 Å.", "These further numbers aren't settled. By HSE06's own states, at +1, 0 and −1, (+1/0) lies 0.10 eV inside the conduction band.", "The remaining notes are on the crystal's structure and ground state.", "In r²SCAN, a gap as narrow as this crystal's is often half the real one, or less."]}, "run_times": {"this_property": ["Our DFT code, r²SCAN single point (6 atoms, 72 k-points): 6 s on 4 vCPUs (AMD EPYC).", "Our DFT code, HSE06 single point with band energies, 3 runs (6 atoms, 108 k-points): from 66 s (bands at 7 k-points) to 93 s (bands at 9 k-points) on 16 vCPUs (AMD EPYC), summing to 4.0 min.", "Our DFT code, r²SCAN single point with band energies (6 atoms, 225 k-points, bands at 4 k-points): 10 s on 4 vCPUs (AMD EPYC).", "Our DFT code, r²SCAN DFPT Γ-point phonons, permittivity and Born charges with their ground state (6 atoms, 300 k-points, further k-points of its own for the field's response): 67 s on 16 vCPUs (AMD EPYC).", "pydefect, finite-size charge corrections, 20 runs: 2 to 3 s each on 4 vCPUs (AMD EPYC), summing to 50 s.", "Its runs, timed or not, include those on the perfect crystal, and the semilocal search for the defect's structures."]}}